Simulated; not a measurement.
{"formula": "BaSrCu2O4", "space_group": "Amm2", "property": "effective masses", "method": {"name": "r²SCAN without spin–orbit coupling or phonons, as the bare bands' conductivity masses, averaged over each edge's carriers at 300 K", "program": "The DFT code and BoltzTraP2 26.3.1", "known_error": "We have no test on magnets, whose masses depend strongly on the functional."}, "notes": ["A carrier's mass is the harmonic mean over directions.", "The distance to the next band is the least at one k-point, among the states within 0.1 eV of the edge.", "The moments are held in their order, which a real crystal may have lost at 300 K. Another order, even of nearly the same energy, can halve or double a heavy mass.", "Values are capped at 50 mₑ. A heavier mass is only rough, and the interpolation's noise can make it far too light.", "The remaining notes are on the crystal's structure and ground state.", "r²SCAN can choose the wrong magnetic order, or give one to a crystal that really has none."], "caution": "Some of these results are doubtful; see the notes after them.", "values": {"electron_mass_mₑ": 2.7, "electron_masses_by_direction_mₑ": {"along a": 0.91, "along b": "over 50", "along c": "over 50"}, "electron_density_of_states_mass_mₑ": 11, "effective_density_of_conduction_states_at_300_K_per_cm3": 9e+20, "distance_to_the_next_conduction_band_of_its_spin_eV": 0.27, "hole_mass_mₑ": 0.89, "hole_masses_by_direction_mₑ": {"along a": 0.31, "along c": 11, "along b": 43}, "hole_density_of_states_mass_mₑ": 5.9, "effective_density_of_valence_states_at_300_K_per_cm3": 3.6e+20, "distance_to_the_next_valence_band_of_its_spin_eV": 0.34}, "structure": {"cell": {"a": 3.974, "b": 3.785, "c": 16.406}, "sites": [["Ba", "2a", 0, 0, 0], ["Sr", "2b", 0.5, 0, 0.3319], ["Cu", "2a", 0, 0, 0.7288], ["Cu", "2b", 0.5, 0, 0.6064], ["O", "2a", 0, 0, 0.6151], ["O", "2a", 0, 0, 0.8427], ["O", "2b", 0.5, 0, 0.4887], ["O", "2b", 0.5, 0, 0.7226]], "relaxed_in": "r²SCAN", "starting_structure": "a calculated one from the Open Quantum Materials Database"}, "ground_state": {"method": "r²SCAN", "program": "dft", "energy_above_hull_meV_per_atom": 21, "magnetic_order": "antiferromagnetic"}, "notes_on_the_results": {"notes": ["Electrons: 0.91 mₑ along a, 64 along b and 170 along c, with a harmonic mean of 2.68. Their density-of-states mass, with all bands and valleys, is 10.8 mₑ. At the edge's own wavevector, the next band of its spin lies 0.33 eV higher. Among the states within 0.1 eV of the edge, that vertical distance falls to about 0.27 eV.", "The gap of these bands, 0.98 eV, is well under HSE06's, 3.11, but HSE06 can overstate the gaps of such compounds, so either may be the nearer.", "The magnetic cell is twice as large as the crystal's primitive cell. That folds the bands, so the next band can be the same one, brought from another wavevector.", "The remaining notes are on the crystal's structure and ground state.", "Without a U, the gap in r²SCAN of a compound with moments on an open d shell can be several times too narrow."]}, "run_times": {"this_property": ["r²SCAN single point with band energies, 6 runs (16 atoms, 192 k-points, spin-polarised): from 36 s (bands at 2 k-points) to 1.9 min (bands at 320 k-points) on 16 vCPUs (AMD EPYC), summing to 8.8 min.", "BoltzTraP2, band interpolation and Boltzmann transport (16 atoms, 8 bands, 642 irreducible k-points): 12 s on 4 vCPUs (AMD EPYC).", "Together these used 2.4 vCPU-hours."]}}